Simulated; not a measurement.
{"formula": "MoO2(OH)2·H2O", "space_group": "Pc", "property": "electric field gradients and quadrupole couplings", "method": {"name": "r²SCAN+rVV10", "program": "dft", "known_error": "In our tests on 74 crystals, 83 quadrupole couplings of various elements lay typically 10% from the measured ones, and within 25% four times in five, though small ones can be far off."}, "notes": ["The gradients are for atoms at rest. Vzz is the tensor's principal value of largest size. A coupling is the size of eQVzz/h, for the isotope's tabulated quadrupole moment Q (Stone, IAEA, INDC(NDS)-0833, 2021). A site's number counts its element's sites in the structure's order.", "Our tests had no ²H. Where water or a CH₃, NH₃ or NH₄ group turns, a measured coupling is an average, and can be far smaller.", "The remaining notes are on the crystal's structure and ground state.", "The gap in r²SCAN+rVV10 is typically 20 to 30% too narrow, by our tests."], "caution": "Some of these results are doubtful; see the notes after them.", "structure": {"cell": {"a": 6.501, "b": 3.972, "c": 7.843, "beta": 103.36}, "sites": [["Mo", "2a", 0, 0.0473, 0], ["O", "2a", 0.0082, 0.479, 0.026], ["O", "2a", 0.2876, 0.037, 0.5986], ["O", "2a", 0.548, 0.4636, 0.1917], ["O", "2a", 0.7117, 0.079, 0.4832], ["O", "2a", 0.9881, 0.005, 0.7777], ["H", "2a", 0.3838, 0.1658, 0.1232], ["H", "2a", 0.4473, 0.3593, 0.7043], ["H", "2a", 0.6128, 0.3681, 0.307], ["H", "2a", 0.6777, 0.2232, 0.5746]], "relaxed_in": "r²SCAN+rVV10", "starting_structure": "a calculated one from the Alexandria database"}, "values": {"sites": {"Mo": {"Vzz_1e21_V_per_m2": -12.1, "asymmetry": 0.66, "isotope": "95Mo", "quadrupole_coupling_size_MHz": 6.41, "highest_NQR_line_MHz": 1.79}, "O1": {"Vzz_1e21_V_per_m2": -2.09, "asymmetry": 0.43, "Vzz_axis": "along c", "isotope": "17O", "quadrupole_coupling_size_MHz": 1.29, "highest_NQR_line_MHz": 0.376}, "O2": {"Vzz_1e21_V_per_m2": 8.6, "asymmetry": 0.47, "Vzz_axis": "at 21° to the line to its nearest atom, an H", "isotope": "17O", "quadrupole_coupling_size_MHz": 5.32, "highest_NQR_line_MHz": 1.54}, "O3": {"Vzz_1e21_V_per_m2": 11.1, "asymmetry": 0.9, "Vzz_axis": "at 34° to the line to its nearest atom, an H", "isotope": "17O", "quadrupole_coupling_size_MHz": 6.89, "highest_NQR_line_MHz": 1.85}, "O4": {"Vzz_1e21_V_per_m2": 9.14, "asymmetry": 0.64, "Vzz_axis": "at 18° to the line to its nearest atom, an H", "isotope": "17O", "quadrupole_coupling_size_MHz": 5.66, "highest_NQR_line_MHz": 1.59}, "O5": {"Vzz_1e21_V_per_m2": 1.98, "asymmetry": 0.51, "Vzz_axis": "along c (towards a neighbouring Mo)", "isotope": "17O", "quadrupole_coupling_size_MHz": 1.22, "highest_NQR_line_MHz": 0.351}, "H1": {"Vzz_1e21_V_per_m2": 2.51, "asymmetry": 0.09, "isotope": "2H", "quadrupole_coupling_size_MHz": 0.173, "highest_NQR_line_MHz": 0.134}, "H2": {"Vzz_1e21_V_per_m2": 3.43, "asymmetry": 0.05, "isotope": "2H", "quadrupole_coupling_size_MHz": 0.237, "highest_NQR_line_MHz": 0.181}, "H3": {"Vzz_1e21_V_per_m2": 3.46, "asymmetry": 0.09, "isotope": "2H", "quadrupole_coupling_size_MHz": 0.239, "highest_NQR_line_MHz": 0.185}, "H4": {"Vzz_1e21_V_per_m2": 3.49, "asymmetry": 0.05, "isotope": "2H", "quadrupole_coupling_size_MHz": 0.241, "highest_NQR_line_MHz": 0.183}}}, "ground_state": {"method": "r²SCAN+rVV10", "program": "dft", "energy_above_hull_meV_per_atom": 50, "magnetic_order": "none"}, "notes_on_the_results": {"notes": ["By Löwdin's projections, O2's p orbital along the axis of Vzz holds 1.49 electrons, and the two across it 1.73 each on average; O3's p orbital along the axis of Vzz holds 1.45 electrons, and the two across it 1.79 each on average; O4's p orbital along the axis of Vzz holds 1.51 electrons, and the two across it 1.72 each on average. These counts move charge from anions to cations, so they compare only between sites with like neighbours, and to about 0.03 electron. In our tests such counts followed large changes of a gradient, but not always those of about 10%.", "Where the asymmetry is near 1, Vzz's sign and axis say little.", "The remaining notes are on the crystal's structure and ground state.", "The crystal lies 50 meV per atom above another structure of this formula, one from the Materials Project in space group P2_1/c."]}, "run_times": {"this_property": ["r²SCAN+rVV10 single point with electric field gradients (20 atoms, 200 k-points): 18 s on 16 vCPUs (Intel Xeon).", "r²SCAN+rVV10 single point (20 atoms, 200 k-points): 20 s on 16 vCPUs (Intel Xeon).", "Together these used 10 vCPU-minutes."]}}